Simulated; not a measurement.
{"formula": "La3Ga5SnO14", "space_group": "P321", "property": "second-order optical susceptibility", "method": {"name": "r²SCAN perturbation theory to third order, for the electrons at low frequency with the ions held", "program": "The DFT code, with our own scripts for the figures over directions", "known_error": "In our tests on 17 crystals with gaps over 1.5 eV in r²SCAN, a main entry was typically 15% from the one measured with infrared light and at worst 3 times it, in NaNO₂, and small entries were far rougher."}, "notes": ["The response has local fields but no excitons, and keeps r²SCAN's own gap, which is about 4.1 eV on its k-mesh, though a mesh can miss the band edges.", "d is half of χ⁽²⁾, in Voigt's notation with x along a and z along c. Symmetry, and Kleinman's at low frequency, gives the entries that aren't listed, and all change sign in the inverted crystal.", "A powder's d is Kurtz and Perry's root mean square over orientations, which ignores phase matching. The largest d is a size, without its sign.", "Miller's ratio is the powder's d over the cube of the mean linear susceptibility.", "The values leave out spin–orbit coupling.", "The remaining notes are on the crystal's structure and ground state.", "The gap in r²SCAN is typically 20 to 30% too narrow, by our tests."], "caution": "Some of these results are doubtful; see the notes after them.", "structure": {"cell": {"a": 8.281, "c": 5.167}, "sites": [["La", "3e", 0.4279, 0, 0], ["Ga", "2d", "1/3", "2/3", 0.4697], ["Ga", "3f", 0.7558, 0, 0.5], ["Sn", "1a", 0, 0, 0], ["O", "2d", "1/3", "2/3", 0.8191], ["O", "6g", 0.0828, 0.2266, 0.7585], ["O", "6g", 0.147, 0.6886, 0.3049]], "relaxed_in": "r²SCAN", "starting_structure": "a measured one from the Crystallography Open Database"}, "values": {"powder_d_pm_per_V": 1.59, "largest_d_with_pump_and_harmonic_polarised_alike_pm_per_V": 2.3, "light_polarised_for_that_d": "along a", "d_pm_per_V": {"d11": -2.3}, "refractive_indices_for_light_polarised": {"across c": 1.944, "along c": 1.958}, "miller_ratio_pm_per_V": 0.073}, "ground_state": {"method": "r²SCAN", "program": "dft", "energy_above_hull_meV_per_atom": 0, "magnetic_order": "none"}, "notes_on_the_results": {"notes": ["A polar vibration, at 20i cm⁻¹, is too near zero to tell whether the crystal would distort."]}, "run_times": {"this_property": ["r²SCAN DFPT Raman tensors and χ⁽²⁾ with their ground state (23 atoms, 12 k-points, 36-point k-mesh for the density and further k-points of its own for the field's response): 5.6 min on 16 vCPUs (Intel Xeon)."]}}